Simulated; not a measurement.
{"film": "Ir", "face": "Ir(111)", "precursor": "Ir(Me-amd)(CO)2", "co_reactants": ["O2", "H2"], "abbreviations": {"HMe-amd": "N,N'-dimethylacetamidine, C4H10N2", "Me-amd": "N,N'-dimethylacetamidinate, C4H9N2"}, "about": "A calculated cycle of thermal atomic layer deposition (ALD), in growth on one face of the film itself, so it says nothing of nucleation on another material. Its values are calculated, and use a measurement only where they say so. The precursor and the process may never have been tried, and volatility wasn't calculated. * marks an adsorbed species, (g) a gas and (s) a solid. Formulas show which atoms are joined, and no multiple bonds.", "caveat": "In rev-vdW-DF2's tests of this slab with Cl, CO and an adatom, a finer k-mesh than the energies' moved an energy of adsorption by up to 0.02 eV (1.0%), a wider cell (where the site was the same) by 0.05 eV (2.3%), and more held layers by 0.06 eV (2.9%), where the percentages are of those energies' mean size.", "series": ["Thermal ALD on Ir(111) with O2 and then H2, in which the metal's precursor changes", "Thermal ALD on Ir(111) from Ir(Me-amd)(CO)2, in which the co-reactant changes", "Thermal ALD from Ir(Me-amd)(CO)2 and O2 and then H2, in which the film or its face changes"], "conditions": "Ir(Me-amd)(CO)2 at 10 Pa for 2 s, then O2 at 100 Pa for 10 s, then H2 at 100 Pa for 10 s, each followed by 5 s in vacuum.", "method": {"slab": "The slab was cut from the crystal at rev-vdW-DF2's lattice (a = 3.859 Å), and is 11.1 Å thick, with its lowest 67% of atoms held.", "dft": "Plane-wave PAW DFT in our DFT code. Each adsorbed fragment and each step was calculated alone on a slab about 11 to 14 Å wide. Learned potentials proposed poses and paths, and rev-vdW-DF2 gave the structures and the adsorbates' harmonic vibrations. r²SCAN+rVV10, optB88-vdW and RPBE are single points on those. optB88-vdW is close kin to rev-vdW-DF2, so their agreement shows little. RPBE has no dispersion, and can leave a molecule unbound on those structures, which acts as a false barrier to its landing, so its kinetics means little for bulky precursors.", "network": "The steps were listed by rule: the loss of each ligand, the scissions of small fragments, chosen transfers of H and of ligands, and the ways to volatile products. A step outside that list may be faster. A metal complex or silane that any of our cycles doses is taken only in the pose in which it lands, even where a step makes it on the face. Some have a form that is lower by 0.2 to about 2 eV, so such a step can be far too slow. A larger ligand breaks down only by the one or two routes that a rough search with the learned potential PET-MAD found easiest, and takes H in one order. That choice matters: for one Ru precursor, adding other cycles' carbon fragments cut the growth 7 to 600 times, and the precursor's own deposition thousands of times.", "rates": "Harmonic transition-state theory, on the adsorbates' own modes less a saddle's lowest, with those under 50 cm⁻¹ raised to that, and ideal gases with their full entropy. There's no tunnelling, and equivalent paths count once. Diffusion and a molecule's landing in its adsorbed state are assumed to have no barrier. An atom joins or leaves a solid, with no barrier, as a bare adatom. On a flat face a lone one usually lies well above the solid, so the last ligand may leave more easily at a real step or island. A metal atom can also do so with one of the face's O, as at a kink, and in a further run with one halogen. Either can give etching, which may or may not be real. Where DFT's layers of a compound film's own elements, or of Al or Zn, gather into islands, atoms also pass straight between those and the solids, which can speed etching as well as growth, though a step's values are a lone adatom's. Other atoms first have to leave theirs.", "simulation": "Our own mean-field rate equations, with 15 sites a nm² and nothing fitted to measurements, ran from the clean face for up to 100 cycles. Residues can go on building up for thousands, so even a growth that isn't marked as still changing may later fall, or stop. By-products never return, one with a metal, Si or B but no C or H leaves no faster than its vapour pressure in that functional allows (where it isn't also a reactant, and the calculated solids and 100 Pa of O2 can make it up; RPBE's is often many powers of ten above the others', and can give false etching), and the face keeps its structure. In a cycle, residues stay on top and block the face, and a solid that their chemical potentials favour is only noted. The precursor was also run by itself, on the steps that all its cycles on this face share, and once more with its metal's carbides, nitrides, oxides and phosphides free to grow and one atomic layer of the film within reach. Any carbon of its own can also become graphite, with no barrier, in a third such run, and in no other. In those three its own O, and its N except on a nitride, are crowded as its other fragments are. No other solid has a surface of its own, so the model can miss the growth of an oxide that ends a real window. The cycles ended sooner only where they repeated exactly, or were very slow to integrate. Any others are marked as still changing if their deposit varied by over 5% plus 0.005 atoms a nm² in the last 30, unless they swing. A swing's mean can depend on the time steps. Bare foreign adatoms that are under 1e-20 a site name no solid, unless the face also holds islands of them, or bare carbon chains.", "crowding": "A fragment's binding weakens as in DFT's layers of it, or of one with the same two or more atoms other than H, and steeply beyond the densest, which a small cell can make too sharp for a large ligand. Any other, and NH3, is raised by the layer's spreading pressure times its van der Waals footprint, and if it's volatile by at most its binding. Any attraction in DFT's layers is left out, unless single atoms gather into islands. A gas with a calculated vapour pressure counts as volatile above 1e-4 Pa, a sharp switch that can itself start or stop the growth. Only this cycle's own layers lend their curves, so another cycle on this face may crowd the same fragment differently. A molecule that may lie on top of the layer takes almost no room, so one that evaporates slowly can pile up past a layer. A metal complex's saddle is raised as its reactants are, and any other by the mean of its two sides. There are no hydrogen bonds between unlike species, so NH3 and H2O are hindered too much. In 5678 of our rev-vdW-DF2 calculations of a fragment or a saddle in a layer of another, made after this rule was chosen, the mean rise was 0.52 eV, and 0.80 eV by this rule, whose mean error was 0.50 eV (77% of the rises' mean size). 40% of those layers were of O, CO, Cl or F, and 75% on pure metals. A full layer can jam, since a step's products need their whole size in it, which can give a false lack of growth. Growth can be very sensitive to those sizes: making one residue 7% smaller cut one cycle's a hundredfold, and giving fragments that differ only in H their own sizes, in place of one, moved some onsets by over 200 K, in several functionals alike. The model also assumes that H crowds only H, that bare metal atoms crowd only each other, that a co-reactant's own O, N, halogen, Si, B, Al or Zn species crowd only each other (but for O beside a halide or oxide precursor), and that all the rest crowd each other. In DFT's layers those groups do crowd each other. The assumption stands in for a real layer's defects and for reactions on top of it, so the groups' amounts can add up to more than a real face holds. One further run has a single group. Where a layer was calculated in two cells, and its lone fragment binds more strongly in the wider one than in the narrower, that gain is left out, as is any smaller repulsion."}, "checks_against_measurements": ["This model missed our pass mark against published processes (70% of each outcome right, and temperatures within 50 K, better than guessing their median and 75% in order). So did an earlier version, whose cases guided its changes. It ran at its own doses, on flat faces, and is fitted to no case, but wasn't built blind to any. Growth counted, self-limited or not, at any temperature that the paper tried, unless one foreign solid stayed favoured. The figures are rev-vdW-DF2's. Its new cases are too few for a pass. Of 6 processes that grew the metal, it grew it in 3, but all of those are just old cases with one more dose. In 6 that grew an oxide or a nitride, it grew no metal, but nothing else either. For 7 precursors, its temperatures of decomposition were a mean 219 K from the published ones (42% of the absolute temperature; +162 K with its sign), or 120 K (23%; +40 K) if their carbon can become graphite, against 85 K for guessing their median. Many of the published ones are only upper bounds, and one is disputed. On the old cases, which are no test of the changes, it grew the metal in 19 of the 24 that did (RPBE in 4, and rev-vdW-DF2 in 2 if every adsorbate crowds every other), and wrongly in 3 of the 11 that didn't. It was off by 78 K (16%; +58 K) in 18 lowest reported temperatures of growth, against 47 K for guessing, and by 267 K (50%; +255 K) in 8 of decomposition, or 126 K (24%; +37 K) with graphite, against 86 K. Temperatures outside 50 to 650 °C count as those ends, and without graphite 9 of the 15 precursors didn't decompose below 650 °C. Most of the processes that grew the metal burn the ligands of Ru, Rh or Ir, and none confirms the model's growth from a chloride, or of a silicide or an aluminide.", "Against the tabulated enthalpies of 26 whole reactions of 12 precursors (halides, carbonyls and RuO₄), for each molecule of precursor, the mean absolute error was 1.57 eV (47% of the mean size) in rev-vdW-DF2, 1.59 (47%) in r²SCAN+rVV10, 1.94 (57%) in optB88-vdW and 1.76 (52%) in RPBE. Every one was too far uphill in every method, so the methods' spread doesn't show this error. VASP repeated three of them in all but RPBE, and was a further 0.05 to 0.36 eV uphill (2% to 13% of the error). In rev-vdW-DF2, 93 differences between them of over 0.3 eV (5.1 on average) were 15% off, and 95% had the right sign. So rev-vdW-DF2 missed our pass mark (0.5 eV and 15%). For 3 that burn two precursors' ligands, the mean absolute error was 5.53 eV (8.9% of the mean size) in rev-vdW-DF2, 4.46 (7.1%) in r²SCAN+rVV10, 5.67 (9.1%) in optB88-vdW and 4.88 (7.8%) in RPBE. So rev-vdW-DF2 missed our pass mark (the same).", "Against 15 barriers of small molecules on Ru, Rh, Ir and NiAl, derived from measurements (three are those of functionals that match molecular beams, one of them RPBE), the mean absolute error was 0.41 eV (46% of the mean size) in rev-vdW-DF2, 0.50 (55%) in r²SCAN+rVV10, 0.35 (39%) in optB88-vdW and 0.16 (18%) in RPBE. On average rev-vdW-DF2 put the 7 from the gas 0.56 eV (77%) too low, the 5 splittings on the surface 0.29 eV (31%) too low and the 3 recombinations 0.28 eV (22%) too high. In rev-vdW-DF2, 29 differences between them of over 0.2 eV (0.87 on average) were 58% off, and 86% had the right sign. So rev-vdW-DF2 missed our pass mark (0.2 eV and 25%, with differences under 50% off and 85% right in sign). RPBE met it. Trends between faces are barely tested. No measured case had a halogen, a precursor or a large ligand, or was on Mo or a silicide.", "Against 9 binding energies of H, O and small molecules on Ru, Rh and Ir, derived from measurements, the mean absolute error was 0.33 eV (29% of the mean size) in rev-vdW-DF2, 0.49 (43%) in r²SCAN+rVV10, 0.33 (29%) in optB88-vdW and 0.29 (25%) in RPBE. In rev-vdW-DF2, all of them were too strong. RPBE's error is mostly that of NH₃ and two alkanes, which it binds too weakly or not at all. In rev-vdW-DF2, 7 differences between them of over 0.2 eV (0.61 on average) were 25% off, and 100% had the right sign. So rev-vdW-DF2 missed our pass mark (0.2 eV and 25%, with differences under 50% off and 85% right in sign). Trends between faces are barely tested. No measured case had a halogen, a precursor or a large ligand, or was on Mo or a compound."], "this_network": {"fragments": 101, "steps": {"with a saddle": 186, "with no saddle on their lowest proposed path": 1, "with an estimated top": 2, "left out for want of a value": 1}, "layers": 17, "left_out": ["CH3CH* + O* → CH3C* + OH*"]}, "how_steps_are_given": "Each functional's list is the reaction energy and the barrier (electronic, in eV), and log10 of the rate constant per second at 200, 300 and 400 °C. All are for the bare face, and count from reactants that lie apart, so crowding changes them. A rate is the constant times each reactant's coverage, and a landing's is for one site at its dose's pressure. The bonds and the prefactor are rev-vdW-DF2's, and the prefactor goes with the electronic barrier at 300 °C. The lists of fastest steps rank only scissions, chosen transfers and desorption, and not additions or most other reverse steps, which may be faster.", "cycle": {"simulation": "rev-vdW-DF2's at 225 °C", "outcome": "growth; the deposit rises steeply with a longer dose of Ir(Me-amd)(CO)2, to several layers", "its last cycle's balance for each Ir atom, to two figures, without traces but with side reactions, which an endless supply of gas can make huge": "Ir(Me-amd)(CO)2(g) + 1.8 H2(g) + 2.5 O2(g) → Ir(s) + 0.35 CH3NC(CH3)NCH2(g) + 0.65 CH3CN(g) + 0.72 CO2(g) + 0.59 HCN(g) + 2 CO(g) + 0.066 NH3(g) + 3.5 H2O(g)", "doubt": "For its gases to leave at 225 °C, the model's crowding has to weaken their binding: CH3NC(CH3)NCH2's by at least 1.2 eV. On a real face they may stay, or react in another way.", "route": "One closed route along that cycle's net flows, for one unit of Ir. Others run beside it, so its net reaction needn't be the balance. On balance this route takes up no H2.", "net": {"reaction": "Ir(Me-amd)(CO)2(g) + 1/4 O2(g) → Ir(s) + CH3NC(CH3)NCH2(g) + 2 CO(g) + 1/2 H2O(g)", "electronic energy, and free energy at 200, 300 and 400 °C with each gas at 1 bar, in eV": {"rev-vdW-DF2": [1.34, -0.36, -0.67, -0.99], "r²SCAN+rVV10": [1.48, -0.22, -0.54, -0.85], "optB88-vdW": [1.36, -0.34, -0.66, -0.97], "RPBE": [1.35, -0.35, -0.66, -0.98]}, "agreement": "The functionals agree on the sign at 300 °C, where they differ by up to 0.13 eV, or 21% of its mean size.", "by_other_methods": {"about": "Enthalpy at 298 K, partly from measurement. The gases and the solid's free atoms are in each method, in Gaussians, with rev-vdW-DF2's vibrations. The atoms condense by their elements' measured enthalpies of sublimation (CRC Handbook, 2000), and a compound forms from its elements in rev-vdW-DF2. It has no spin–orbit coupling, whose lowering of a heavy atom would put deposition further downhill. No rate or simulation uses it. Against the tabulated enthalpies of 12 reductions of gaseous halides and oxides by H₂, the mean absolute error was 0.46 eV (20% of the mean size) in ωB97M-V, 0.55 (23%) in ωB97M(2) and 0.35 (15%) in CCSD(T). So ωB97M-V missed our pass mark (0.5 eV and 15%). On the 26 reactions by which the slabs' methods were checked, the mean absolute error was 0.72 eV (21% of the mean size) in ωB97M-V, 0.85 (25%) in ωB97M(2) and 0.32 (9.4%) in CCSD(T). On the 3 that burn ligands, the mean absolute error was 1.68 eV (2.7% of the mean size) in ωB97M-V, 1.68 (2.7%) in ωB97M(2) and 0.32 (2.1%) in CCSD(T) (on the 1 that gave a value). No scored case had Rh or Ir.", "enthalpy_at_25_°C_eV": {"CCSD(T)": 0.75, "ωB97M-V": 0.46, "ωB97M(2)": 1.29}}}, "doses": [{"dose": "Ir(Me-amd)(CO)2", "sum": "Ir(Me-amd)(CO)2(g) → Ir(s) + CH3NC(CH3)NCH2(g) + 2 CO(g) + 1/2 H2(g)", "steps": [{"step": "Ir(Me-amd)(CO)2(g) → Ir(Me-amd)(CO)2*", "rev-vdW-DF2": [-3.39, 0.0, 3.6, 3.6, 3.6], "r²SCAN+rVV10": [-3.96, 0.0, 3.6, 3.6, 3.6], "optB88-vdW": [-3.36, 0.0, 3.6, 3.6, 3.6], "RPBE": [-1.46, 0.0, 3.6, 3.6, 3.6]}, {"step": "Ir(Me-amd)(CO)2* → Ir(CH3NC(CH3)NCH2)(CO)2* + H*", "rev-vdW-DF2": [-0.35, 0.47, 6.1, 6.7, 7.1], "r²SCAN+rVV10": [-0.49, 0.4, 6.9, 7.3, 7.6], "optB88-vdW": [-0.21, 0.52, 5.6, 6.3, 6.8], "RPBE": [0.4, 1.27, -2.5, -0.4, 1.1], "bonds_at_the_saddle": "C–H 1.64 Å", "log10_prefactor": 10.8}, {"step": "Ir(CH3NC(CH3)NCH2)(CO)2* → Ir(CO)2* + CH3NC(CH3)NCH2*", "rev-vdW-DF2": [-0.12, 0.28, 9.3, 9.9, 10.2], "r²SCAN+rVV10": [-0.11, 0.29, 9.2, 9.7, 10.1], "optB88-vdW": [-0.2, 0.27, 9.4, 10.0, 10.3], "RPBE": [-0.58, 0.25, 9.6, 10.1, 10.5], "bonds_at_the_saddle": "Ir–C 2.21 Å", "log10_prefactor": 12.3}, {"step": "CH3NC(CH3)NCH2* → CH3NC(CH3)NCH2(g)", "rev-vdW-DF2": [3.32, 3.32, -14.9, -9.0, -4.8], "r²SCAN+rVV10": [3.77, 3.77, -19.8, -13.0, -8.2], "optB88-vdW": [3.23, 3.23, -13.9, -8.1, -4.1], "RPBE": [1.62, 1.62, 3.2, 6.0, 8.0], "log10_prefactor": 20.2}, {"step": "Ir(CO)2* → Ir(CO)* + CO*", "rev-vdW-DF2": [-0.04, 0.29, 9.3, 9.8, 10.2], "r²SCAN+rVV10": [-0.11, 0.22, 10.0, 10.4, 10.7], "optB88-vdW": [-0.03, 0.3, 9.2, 9.7, 10.1], "RPBE": [0.04, 0.43, 7.8, 8.6, 9.2], "bonds_at_the_saddle": "Ir–C 2.98 Å", "log10_prefactor": 12.4}, {"step": "Ir(CO)* → Ir* + CO*", "rev-vdW-DF2": [0.11, 0.48, 7.4, 8.2, 8.8], "r²SCAN+rVV10": [0.08, 0.45, 7.6, 8.4, 9.0], "optB88-vdW": [0.12, 0.52, 6.9, 7.9, 8.5], "RPBE": [0.26, 0.73, 4.7, 6.0, 7.0], "bonds_at_the_saddle": "Ir–C 2.27 Å", "log10_prefactor": 12.4}, {"step": "CO* → CO(g)", "times": "2", "rev-vdW-DF2": [2.18, 2.18, -6.5, -2.7, 0.0], "r²SCAN+rVV10": [2.43, 2.43, -9.2, -4.8, -1.8], "optB88-vdW": [2.13, 2.13, -6.0, -2.3, 0.4], "RPBE": [1.8, 1.8, -2.5, 0.7, 2.9], "log10_prefactor": 16.5}, {"step": "2 H* → H2*", "times": "1/2", "rev-vdW-DF2": [0.96, 1.01, 4.0, 6.0, 7.3], "r²SCAN+rVV10": [1.18, 1.19, 2.2, 4.4, 6.0], "optB88-vdW": [0.88, 0.95, 4.7, 6.5, 7.8], "RPBE": [0.77, 0.93, 4.9, 6.7, 7.9], "bonds_at_the_saddle": "H–H 0.76 Å", "log10_prefactor": 14.9}, {"step": "H2* → H2(g)", "times": "1/2", "rev-vdW-DF2": [0.05, 0.05, 11.1, 11.0, 11.0], "r²SCAN+rVV10": [0.06, 0.06, 11.0, 10.9, 10.9], "optB88-vdW": [0.06, 0.06, 11.0, 10.9, 10.9], "RPBE": [-0.02, 0.0, 11.8, 11.6, 11.5], "log10_prefactor": 11.4}, {"step": "Ir* → Ir(s)", "reaction_energy_eV": {"rev-vdW-DF2": -1.83, "r²SCAN+rVV10": -1.93, "optB88-vdW": -1.73, "RPBE": -1.72}}]}, {"dose": "O2", "sum": "1/4 O2(g) → 1/2 O*", "steps": [{"step": "O2(g) → O2*", "times": "1/4", "rev-vdW-DF2": [-1.59, 0.0, 5.2, 5.1, 5.1], "r²SCAN+rVV10": [-1.55, 0.0, 5.2, 5.1, 5.1], "optB88-vdW": [-1.61, 0.0, 5.2, 5.1, 5.1], "RPBE": [-0.87, 0.0, 5.2, 5.1, 5.1]}, {"step": "O2* → 2 O*", "times": "1/4", "rev-vdW-DF2": [-2.37, 0.13, 11.9, 12.1, 12.3], "r²SCAN+rVV10": [-2.57, 0.22, 10.9, 11.3, 11.6], "optB88-vdW": [-2.37, 0.1, 12.2, 12.4, 12.5], "RPBE": [-2.16, 0.13, 11.8, 12.1, 12.2], "bonds_at_the_saddle": "O–O 1.68 Å", "log10_prefactor": 13.2}]}, {"dose": "H2", "sum": "1/2 H2(g) + 1/2 O* → 1/2 H2O(g)", "steps": [{"step": "H2(g) → H2*", "times": "1/2", "rev-vdW-DF2": [-0.05, 0.0, 5.8, 5.7, 5.7], "r²SCAN+rVV10": [-0.06, 0.0, 5.8, 5.7, 5.7], "optB88-vdW": [-0.06, 0.0, 5.8, 5.7, 5.7], "RPBE": [0.02, 0.02, 5.8, 5.7, 5.7]}, {"step": "H2* → 2 H*", "times": "1/2", "rev-vdW-DF2": [-0.96, 0.06, 10.7, 10.8, 10.9], "r²SCAN+rVV10": [-1.18, 0.0, 11.3, 11.3, 11.3], "optB88-vdW": [-0.88, 0.07, 10.6, 10.7, 10.8], "RPBE": [-0.77, 0.16, 9.6, 9.9, 10.1], "bonds_at_the_saddle": "H–H 0.76 Å", "log10_prefactor": 11.3}, {"step": "H* + O* → OH*", "times": "1/2", "rev-vdW-DF2": [0.26, 1.18, 1.0, 3.1, 4.6], "r²SCAN+rVV10": [0.29, 1.33, -0.6, 1.8, 3.5], "optB88-vdW": [0.25, 1.21, 0.7, 2.9, 4.4], "RPBE": [0.2, 1.17, 1.1, 3.2, 4.7], "bonds_at_the_saddle": "O–H 1.43 Å", "log10_prefactor": 13.5}, {"step": "OH* + H* → H2O*", "times": "1/2", "rev-vdW-DF2": [-0.23, 0.56, 7.7, 8.6, 9.3], "r²SCAN+rVV10": [-0.18, 0.68, 6.4, 7.5, 8.4], "optB88-vdW": [-0.23, 0.57, 7.5, 8.5, 9.2], "RPBE": [-0.38, 0.49, 8.4, 9.3, 9.8], "bonds_at_the_saddle": "O–H 1.48 Å", "log10_prefactor": 13.6}, {"step": "H2O* → H2O(g)", "times": "1/2", "rev-vdW-DF2": [0.53, 0.53, 10.0, 10.8, 11.3], "r²SCAN+rVV10": [0.7, 0.7, 8.2, 9.3, 10.1], "optB88-vdW": [0.52, 0.52, 10.1, 10.9, 11.4], "RPBE": [0.08, 0.08, 13.0, 13.1, 13.1], "log10_prefactor": 15.5}]}]}, "competing_reactions": {"fastest_steps_of_each_reactant_and_ligand": {"Ir(Me-amd)(CO)2*": [{"step": "Ir(Me-amd)(CO)2* → Ir(Me-amd)(CO)* + CO*", "rev-vdW-DF2": [-0.36, 0.07, 8.9, 9.0, 9.0], "r²SCAN+rVV10": [-0.52, 0.0, 10.0, 9.9, 9.8], "optB88-vdW": [-0.37, 0.14, 8.1, 8.3, 8.4], "RPBE": [0.11, 0.82, 0.9, 2.3, 3.4], "bonds_at_the_saddle": "Ir–C 2.39 Å", "log10_prefactor": 9.5}, {"step": "Ir(Me-amd)(CO)2* → Ir(CO)2* + Me-amd*", "note": "Its top is the highest of several saddles.", "rev-vdW-DF2": [-0.12, 0.31, 7.0, 7.6, 8.0], "r²SCAN+rVV10": [-0.17, 0.24, 7.7, 8.2, 8.5], "optB88-vdW": [-0.16, 0.33, 6.8, 7.4, 7.9], "RPBE": [-0.07, 0.81, 1.7, 3.2, 4.3], "bonds_at_the_saddle": "Ir–N 2.21 Å", "log10_prefactor": 10.3}, {"step": "Ir(Me-amd)(CO)2* → Ir(CH3NC(CH3)NCH2)(CO)2* + H*", "values": "as above"}, {"step": "Ir(Me-amd)(CO)2* → Ir(Me-amd)(CO)2(g)", "rev-vdW-DF2": [3.39, 3.39, -16.7, -10.5, -6.2], "r²SCAN+rVV10": [3.96, 3.96, -22.7, -15.5, -10.4], "optB88-vdW": [3.36, 3.36, -16.3, -10.2, -6.0], "RPBE": [1.46, 1.46, 3.9, 6.5, 8.3], "log10_prefactor": 19.3}], "O2*": [{"step": "O2* → 2 O*", "values": "as above"}, {"step": "O2* → O2(g)", "rev-vdW-DF2": [1.59, 1.59, 0.3, 3.2, 5.1], "r²SCAN+rVV10": [1.55, 1.55, 0.8, 3.6, 5.5], "optB88-vdW": [1.61, 1.61, 0.2, 3.0, 5.0], "RPBE": [0.87, 0.87, 8.0, 9.5, 10.5], "log10_prefactor": 17.2}], "H2*": [{"step": "H2* → H2(g)", "values": "as above"}, {"step": "H2* → 2 H*", "values": "as above"}], "Me-amd*": [{"step": "Me-amd* → CH3NC(CH3)NCH2* + H*", "rev-vdW-DF2": [-0.35, 0.68, 7.0, 8.0, 8.8], "r²SCAN+rVV10": [-0.44, 0.63, 7.5, 8.5, 9.2], "optB88-vdW": [-0.25, 0.82, 5.5, 6.8, 7.7], "RPBE": [-0.11, 0.92, 4.4, 5.9, 7.0], "bonds_at_the_saddle": "C–H 1.41 Å", "log10_prefactor": 14.0}, {"step": "Me-amd* + O* → CH3NC(CH3)NCH2* + OH*", "rev-vdW-DF2": [-0.09, 1.26, 0.3, 2.4, 3.9], "r²SCAN+rVV10": [-0.15, 1.33, -0.5, 1.8, 3.4], "optB88-vdW": [0.0, 1.31, -0.3, 2.0, 3.5], "RPBE": [0.09, 1.38, -1.0, 1.3, 3.0], "bonds_at_the_saddle": "C–H 1.53 Å, H–O 1.10 Å", "log10_prefactor": 13.5}], "CO*": [{"step": "CO* → CO(g)", "values": "as above"}, {"step": "CO* → C* + O*", "rev-vdW-DF2": [1.25, 3.12, -20.5, -14.8, -10.8], "r²SCAN+rVV10": [1.18, 3.24, -21.8, -15.9, -11.8], "optB88-vdW": [1.36, 3.23, -21.7, -15.8, -11.7], "RPBE": [1.66, 3.49, -24.5, -18.1, -13.6], "bonds_at_the_saddle": "C–O 1.82 Å", "log10_prefactor": 12.6}]}, "the_precursor_alone": {"about": "One dose and purge of the precursor on the clean face at 400 °C, in rev-vdW-DF2's simulation.", "gases_given_off_less_taken_up_per_nm2": {"CO(g)": 350, "Ir(Me-amd)(CO)2(g)": -180, "H2(g)": 150, "CH3NC(CH3)NCH2(g)": 140, "HCN(g)": 39, "CH3CN(g)": 38, "C2H2(g)": 16}, "left_on_each_nm2": {"C*": 3.0, "CH*": 1.3, "C2*": 1.0, "CHC*": 0.31}, "one_of_its_routes": "Ir(Me-amd)(CO)2(g) → Ir(s) + CH3NC(CH3)NCH2(g) + 2 CO(g) + 1/2 H2(g)", "steps": [{"step": "Ir(Me-amd)(CO)2(g) → Ir(Me-amd)(CO)2*", "values": "as above"}, {"step": "Ir(Me-amd)(CO)2* → Ir(Me-amd)(CO)* + CO*", "values": "as above"}, {"step": "Ir(Me-amd)(CO)* → Ir(Me-amd)* + CO*", "rev-vdW-DF2": [0.04, 0.57, 8.9, 9.9, 10.7], "r²SCAN+rVV10": [0.1, 0.67, 7.8, 9.1, 10.0], "optB88-vdW": [0.02, 0.54, 9.3, 10.3, 11.0], "RPBE": [-0.7, 0.0, 13.0, 13.1, 13.1], "bonds_at_the_saddle": "Ir–C 2.47 Å", "log10_prefactor": 15.0}, {"step": "Ir(Me-amd)* → Ir* + Me-amd*", "rev-vdW-DF2": [0.26, 0.58, 4.8, 5.9, 6.6], "r²SCAN+rVV10": [0.22, 0.55, 5.0, 6.0, 6.8], "optB88-vdW": [0.27, 0.55, 5.0, 6.0, 6.8], "RPBE": [0.82, 1.25, -2.4, -0.1, 1.6], "bonds_at_the_saddle": "Ir–N 2.60 Å", "log10_prefactor": 10.9}, {"step": "Me-amd* → CH3NC(CH3)NCH2* + H*", "values": "as above"}, {"step": "CH3NC(CH3)NCH2* → CH3NC(CH3)NCH2(g)", "values": "as above"}, {"step": "CO* → CO(g)", "times": "2", "values": "as above"}, {"step": "2 H* → H2*", "times": "1/2", "values": "as above"}, {"step": "H2* → H2(g)", "times": "1/2", "values": "as above"}, {"step": "Ir* → Ir(s)", "values": "as above"}]}, "by_thermodynamics": {"about": "Each reactant's most favourable overall reaction by itself or with the film, whatever its rate, among the calculated solids and this network's gases, by rev-vdW-DF2's free energy at 300 °C.", "Ir(Me-amd)(CO)2": {"reaction": "Ir(Me-amd)(CO)2(g) → Ir(s) + 11/4 C(s) + CO2(g) + N2(g) + 9/4 CH4(g)", "electronic energy, and free energy at 200, 300 and 400 °C with each gas at 1 bar, in eV": {"rev-vdW-DF2": [-2.71, -4.66, -5.02, -5.37], "r²SCAN+rVV10": [-2.84, -4.79, -5.15, -5.5], "optB88-vdW": [-2.67, -4.62, -4.98, -5.33], "RPBE": [-2.54, -4.49, -4.85, -5.2]}, "agreement": "The functionals agree on the sign at 300 °C, where they differ by up to 0.30 eV, or 6% of its mean size."}, "O2": {"reaction": "Ir(s) + O2(g) → IrO2(s)", "electronic energy, and free energy at 200, 300 and 400 °C with each gas at 1 bar, in eV": {"rev-vdW-DF2": [-2.81, -1.81, -1.61, -1.41], "r²SCAN+rVV10": [-2.98, -1.98, -1.78, -1.58], "optB88-vdW": [-3.06, -2.06, -1.87, -1.67], "RPBE": [-1.8, -0.8, -0.61, -0.41]}, "agreement": "The functionals agree on the sign at 300 °C, where they differ by up to 1.26 eV, or 86% of its mean size."}, "H2": "none"}, "decomposition_in_the_gas": {"method": "Single points in Gaussian bases in our DFT code, on PBE0-D3(BJ) structures, for the single steps that a search with the learned potential OrbMol-v2 found likeliest. Saddles have transition-state theory's rates, and bonds that break without one a ceiling, from rejoining at every collision. The rates are for 10 Pa of the vapour in 100 Pa of N2, and are forward ones alone, so less is lost where the products rejoin. Surfaces, chains and routes of several steps aren't counted, and can be far faster. Against 5 measured rates of silanes' and aluminium alkyls' eliminations at high pressure, the rates were off by a mean factor of 18.1 in ωB97M-V, 19.8 in PBE0-D3(BJ) and 86.0 in r²SCAN-D4. As free-energy barriers, in ωB97M-V, 8 differences between them of over 0.2 eV (0.68 on average) were 29% off, and 100% had the right sign. So ωB97M-V missed our pass mark (tenfold, with differences under 50% off and 85% right in sign). No transition metal's rate was checked, nor the slowing at low pressure. These rates aren't in the simulation.", "Ir(Me-amd)(CO)2": {"fastest_at_400_°C": "Ir(Me-amd)(CO)2 → Ir(Me-amd)(CO) + CO", "log10 of a ceiling on the calculated channels' forward rate per second at 200, 300 and 400 °C": {"ωB97M-V": [-10.6, -5.5, -1.9], "PBE0-D3(BJ)": [-13.8, -8.2, -4.2], "r²SCAN-D4": [-14.9, -9.1, -5.0], "ωB97M(2)": [-12.5, -7.1, -3.3], "CCSD(T)": [-11.4, -6.2, -2.5]}}, "O2": {"fastest_at_400_°C": "O2 → 2 O", "log10 of a ceiling on the calculated channels' forward rate per second at 200, 300 and 400 °C": {"ωB97M-V": [-48.3, -38.7, -32.0], "PBE0-D3(BJ)": [-49.1, -39.4, -32.5], "r²SCAN-D4": [-51.4, -41.2, -34.1], "ωB97M(2)": [-47.9, -38.4, -31.7], "CCSD(T)": [-45.8, -36.6, -30.2]}}, "H2": {"fastest_at_400_°C": "H2 → 2 H", "log10 of a ceiling on the calculated channels' forward rate per second at 200, 300 and 400 °C": {"ωB97M-V": [-39.8, -31.6, -25.8], "PBE0-D3(BJ)": [-38.0, -30.1, -24.5], "r²SCAN-D4": [-39.4, -31.3, -25.6], "ωB97M(2)": [-39.8, -31.6, -25.8], "CCSD(T)": [-40.2, -31.9, -26.1]}}}}, "simulated_growth": {"about": "Simulated every 25 °C. Growth is the metal's atoms a nm² in the last cycle, and counts from 0.15. It's unlimited, as in chemical vapour deposition, if it's over 30 or if a dose of the precursor by itself still deposits over a quarter as much after 200 to 1,900 s of it, on the shared steps, which lack any traps or routes that this cycle's add. That deposit may then still be changing, by tenfold or more. What one reactant deposits otherwise is named at about that share, and etching is a net loss of the metal. Such rates assume an endless supply of gas. Self-limited growth needn't be saturated, since the cycle may clear the residues that stop a reactant by itself. A window is where growth is self-limited, the metal's share of the deposit is within 9 at.% of the film's, the precursor doesn't go on depositing with its residues, and no foreign solid is named. One is named only if it's favoured at the end of every dose (in unlimited growth, of the precursor's), among the elements and the incomplete set of compounds, nearly all binary, that were calculated. The face also has to hold over one atom a nm² of each of its foreign elements, even if only in whole ligands, so a solid may be favoured within a window too. Of several, the one that gains most for each of its atoms is named, though another may be more stable. Where the cycles swing, and no solid passes that test in all of them, one that passes it in over half of them is named. Wherever growth passed those tests as self-limited, up to five cycles were also run with the precursor's dose 100 times as long, and likewise with that of any co-reactant with Al or Zn. The precursor's part of a deposit is its metal, and that co-reactant's is all the rest. Unless that part was then under 4.5 atoms a nm², or under 7.5 times the usual growth, whole runs followed with the dose 10 and 100 times as long, and one that swings gives its mean. A rise from one length to the next is steep if each usual dose's length adds over 0.15 atoms a nm², and over a quarter of the usual growth. Growth doesn't count as self-limited where that part passes 45 atoms a nm² (80 for the precursor on a metal, with a co-reactant of Si or B, or with one of Al or Zn where the precursor alone deposits under 0.15) with or after a steep rise, even if it then levels off. Where the hundredfold dose gave under 45, but over 13.5 and over 22.5 times the usual growth, a dose 1,000 times as long was run too, which counts only if its own rise is steep. All those runs start from the clean face, which a longer dose can poison sooner, so a rise can be missed. The amounts are given up to 400 °C, and not for the further runs. All four functionals put every checked deposition from a halide, a carbonyl or RuO4 too far uphill, by about half of its enthalpy's mean size, so a lack of growth, or etching, may be false even where they agree.", "doubt": "The precursor's carbon has no sink in the model's main runs, so any that stays shuts the face, and limits the growth by assumption. A lack of deposition by the precursor alone, or a window's upper end, is therefore no sign that it's stable. In the other limit, if its carbon can also become graphite with no barrier, which may be too easy, the precursor alone first goes on depositing at 175 °C in rev-vdW-DF2. Only bare C atoms and chains become graphite, so any other fragments can jam the face, and delay that by over 100 K. IrO2 or IrO3 leaves as fast as its vapour pressure in the model allows at 325 to 650 °C in rev-vdW-DF2; 500 to 650 °C in r²SCAN+rVV10; 325 to 650 °C in optB88-vdW. That rate is an upper bound, and the pressure can be several powers of ten off, so any etching, onset or end of growth there is unsure. Growth counts as self-limited at 275 to 300 °C in rev-vdW-DF2, but may not be saturated, since at up to 100 K less the deposit rises steeply with a longer dose. At 125 °C in r²SCAN+rVV10 the cycles don't settle, but swing, and their mean is given. Such swings need the model's uniform layer, and may not be real. Up to 400 °C the film is etched as IrO3 in only some functionals (50 to 400 °C in RPBE), so that may be their error. At 50 °C that gas's vapour pressure is about 1e-21 Pa in rev-vdW-DF2, 1e-30 Pa in r²SCAN+rVV10, 1e-22 Pa in optB88-vdW and 1e2 Pa in RPBE. Whether rev-vdW-DF2 has a window rests on which adsorbates are assumed to crowd each other.", "rev-vdW-DF2": {"outcomes": {"50 to 100 °C": "no growth of Ir", "125 °C": "self-limited growth, with solid C favoured", "150 to 200 °C": "self-limited growth", "225 to 250 °C": "growth; the deposit rises steeply with a longer dose of Ir(Me-amd)(CO)2, to several layers", "275 to 300 °C": "self-limited growth", "325 to 550 °C": "unlimited growth, with solid C favoured", "575 to 650 °C": "etching"}, "°C": [100, 150, 200, 250, 300, 350, 400], "Ir in a cycle": [0.12, 0.83, 1.9, 5.6, 18, 40, 170], "Ir from the precursor alone, with no sink for its carbon": [0.025, 0.022, 0.056, 0.21, 2.4, 26, 170], "Ir from the precursor alone, if its residues can form solids, and its carbon graphite, with no barrier": [0.025, 0.026, 0.55, 5.0, 35, 300, 1600], "atoms a nm² in a cycle with longer doses of Ir(Me-amd)(CO)2": {"125 °C": {"times as long": [1, 10, 100], "Ir": [0.39, 1.2, 5.7]}, "150 °C": {"times as long": [1, 10, 100], "Ir": [0.83, 2.1, 8.1]}, "175 °C": {"times as long": [1, 10, 100], "Ir": [0.96, 2.9, 20]}, "200 °C": {"times as long": [1, 10, 100], "Ir": [1.9, 7.2, 32]}, "225 °C": {"times as long": [1, 10, 100], "Ir": [3.6, 12, 50]}, "250 °C": {"times as long": [1, 10, 100], "Ir": [5.6, 22, 52]}, "275 °C": {"times as long": [1, 10, 100], "Ir": [9.8, 32, 84]}, "300 °C": {"times as long": [1, 10, 100], "Ir": [18, 40, 220]}}, "earlier_cycles_that_did_grow_where_the_last_doesn't,_if_ten_or_more": {"100 °C": 11}, "C left in broken ligands by its first dose": [7.5, 12, 14, 8.9, 11, 11, 7.0], "at_100_°C_where_the_cycles_give_no_growth": {"left_on_each_nm2": {"CNH2*": 4.9, "CH3C(N)NC*": 1.6, "O*": 0.96, "H*": 0.14}, "most_limiting_step": "CH3NC(CH3)NCH2* → CH3NC(CH3)NCH2(g), in the dose and purge of Ir(Me-amd)(CO)2. Its barrier on the bare face is 3.32 eV. Made ten times faster both ways, it raises the growth a few cycles later from 0.12 to 0.28, the most of 26 tried that pile up no residue. Over the last 20 of 200 more cycles the mean growth is 0.29 with that haste, and 0.12 without."}}, "r²SCAN+rVV10": {"outcomes": {"50 to 100 °C": "no growth of Ir", "125 to 325 °C": "self-limited growth", "350 to 650 °C": "unlimited growth, with solid C favoured"}, "°C": [100, 150, 200, 250, 300, 350, 400], "Ir in a cycle": [0.019, 0.45, 1.4, 3.8, 5.9, 12, 33], "Ir from the precursor alone, with no sink for its carbon": [0.0091, 0.0076, 0.072, 0.11, 0.45, 3.7, 28], "Ir from the precursor alone, if its residues can form solids, and its carbon graphite, with no barrier": [0.0091, 0.008, 0.12, 1.4, 6.5, 52, 450], "atoms a nm² in a cycle with longer doses of Ir(Me-amd)(CO)2": {"150 °C": {"times as long": [1, 10, 100], "Ir": [0.45, 1.2, 5.2]}, "175 °C": {"times as long": [1, 10, 100], "Ir": [0.79, 2.0, 12]}, "200 °C": {"times as long": [1, 10, 100], "Ir": [1.4, 4.6, 16]}, "250 °C": {"times as long": [1, 10, 100], "Ir": [3.8, 8.1, 29]}, "300 °C": {"times as long": [1, 10, 100], "Ir": [5.9, 14, 49]}, "325 °C": {"times as long": [1, 10, 100], "Ir": [9.2, 19, 110]}}, "where_the_layer_swings_from_cycle_to_cycle_so_that_the_last_ones'_mean_is_given": "125 °C", "C left in broken ligands by its first dose": [8.1, 9.5, 15, 13, 7.8, 12, 8.5], "at_100_°C_where_the_cycles_give_no_growth": {"left_on_each_nm2": {"CH3C(N)NC*": 3.9, "H*": 3.6, "O*": 2.6, "CNH2*": 1.3}, "most_limiting_step": "CH3NC(CH3)NCH2* → CH3NC(CH3)NCH2(g), in the dose and purge of Ir(Me-amd)(CO)2. Its barrier on the bare face is 3.77 eV. Made ten times faster both ways, it raises the growth a few cycles later from 0.019 to 0.036, the most of 27 tried that pile up no residue. Over the last 20 of 200 more cycles the mean growth is 0.029 with that haste, and 0.016 without."}}, "optB88-vdW": {"outcomes": {"50 to 75 °C": "no growth of Ir", "100 °C": "self-limited growth", "125 °C": "self-limited growth, with solid C favoured", "150 to 175 °C": "self-limited growth", "200 °C": "self-limited growth, with solid C favoured", "225 °C": "growth, with solid C favoured; the deposit rises steeply with a longer dose of Ir(Me-amd)(CO)2, to several layers", "250 to 275 °C": "growth; the deposit rises steeply with a longer dose of Ir(Me-amd)(CO)2, to several layers", "300 to 625 °C": "unlimited growth, with solid C favoured", "650 °C": "etching"}, "°C": [100, 150, 200, 250, 300, 350, 400], "Ir in a cycle": [0.18, 1.5, 2.1, 9.2, 54, 140, 400], "Ir from the precursor alone, with no sink for its carbon": [0.03, 0.064, 0.26, 1.4, 19, 120, 400], "Ir from the precursor alone, if its residues can form solids, and its carbon graphite, with no barrier": [0.03, 0.079, 0.9, 8.7, 76, 370, 1100], "atoms a nm² in a cycle with longer doses of Ir(Me-amd)(CO)2": {"100 °C, where a longer dose's amounts are still changing": {"times as long": [1, 10, 100], "Ir": [0.18, 0.69, 5.0]}, "125 °C": {"times as long": [1, 10, 100, 1000], "Ir": [0.55, 3.1, 20, 40]}, "150 °C": {"times as long": [1, 10, 100], "Ir": [1.5, 4.9, 12]}, "175 °C": {"times as long": [1, 10, 100], "Ir": [1.9, 4.3, 16]}, "200 °C": {"times as long": [1, 10, 100], "Ir": [2.1, 6.0, 50]}, "225 °C": {"times as long": [1, 10, 100], "Ir": [3.4, 20, 150]}, "250 °C": {"times as long": [1, 10, 100], "Ir": [9.2, 62, 280]}, "275 °C": {"times as long": [1, 10, 100], "Ir": [26, 140, 630]}}, "still_changing_in_the_last_cycle": "100 °C", "earlier_cycles_that_did_grow_where_the_last_doesn't,_if_ten_or_more": {"75 °C": 75}, "C left in broken ligands by its first dose": [7.2, 12, 13, 9.6, 10, 10, 5.7], "at_75_°C_where_the_cycles_give_no_growth": {"left_on_each_nm2": {"CNH2*": 5.1, "O*": 3.5, "CH3C(N)NC*": 1.3, "H*": 0.17}, "most_limiting_step": "CH3NC(CH3)NCH2* → CH3NC(CH3)NCH2(g), in the dose and purge of Ir(Me-amd)(CO)2. Its barrier on the bare face is 3.23 eV. Made ten times faster both ways, it raises the growth a few cycles later from 0.14 to 0.37, the most of 25 tried that pile up no residue. Over the last 20 of 200 more cycles the mean growth is 0.26 with that haste, and 0.11 without."}}, "RPBE": {"outcomes": {"50 to 650 °C": "etching"}, "°C": [100, 150, 200, 250, 300, 350, 400], "Ir in a cycle": [-39, -280, -1300, -4600, -12000, -26000, -49000], "Ir from the precursor alone, with no sink for its carbon": [0, 0.019, 0.15, 0.12, 0.051, 0.049, 0.048], "Ir from the precursor alone, if its residues can form solids, and its carbon graphite, with no barrier": [0, 0.019, 0.22, 0.42, 1.0, 0.14, 0.14], "C left in broken ligands by its first dose": [0.17, 0.79, 1.4, 1.4, 1.7, 1.2, 0.97]}, "rev-vdW-DF2, if every adsorbate crowds every other": {"50 to 100 °C": "no growth of Ir, with solid IrO2 favoured", "125 °C": "no growth of Ir, with solid C favoured", "150 to 175 °C": "unlimited growth, with solid C favoured", "200 to 225 °C": "self-limited growth, with solid C favoured", "250 °C": "growth, with solid C favoured; the deposit rises steeply with a longer dose of Ir(Me-amd)(CO)2, to several layers", "275 to 600 °C": "unlimited growth, with solid C favoured", "625 to 650 °C": "etching"}}, "one_simulated_cycle": {"about": "Cycle 12 of rev-vdW-DF2's simulation at 225 °C, on each nm². Only the largest amounts are given.", "doses": [{"dose": "Ir(Me-amd)(CO)2", "gases_given_off_less_taken_up": {"CO(g)": 7.3, "H2(g)": 6.6, "Ir(Me-amd)(CO)2(g)": -3.6, "HCN(g)": 1.4, "CH3NC(CH3)NCH2(g)": 1.3, "CH3CN(g)": 0.53}, "left_after_its_purge": {"CHNC(CH3)NC*": 1.9, "CNH*": 1.0, "CN*": 0.55, "CH*": 0.48, "CHCNCH*": 0.12, "N*": 0.095}}, {"dose": "O2", "gases_given_off_less_taken_up": {"O2(g)": -9.0, "CO2(g)": 2.6, "CH3CN(g)": 1.8, "H2O(g)": 1.8, "H2(g)": 0.14, "HCN(g)": 0.0095}, "left_after_its_purge": {"O*": 11, "CN*": 3.6, "N*": 0.12}}, {"dose": "H2", "gases_given_off_less_taken_up": {"H2(g)": -13, "H2O(g)": 11, "HCN(g)": 0.72, "NH3(g)": 0.24, "CH4(g)": 0.0098}, "left_after_its_purge": {"CNH*": 1.9, "CN*": 0.36, "CNH2*": 0.36, "CH*": 0.18, "N*": 0.12}}]}, "simulated_window_up_to_400_°C": {"rev-vdW-DF2": "150 to 200 and 275 to 300 °C", "r²SCAN+rVV10": "125 to 325 °C", "optB88-vdW": "100 and 150 to 175 °C", "RPBE": "none", "agreement": "The functionals disagree on whether there is one.", "rev-vdW-DF2, if every adsorbate crowds every other": "none", "rev-vdW-DF2, if the steps whose tops weren't found have no barrier": "150 to 200 and 275 to 300 °C", "what the precursor's own deposition leaves of each window if its carbon can also become graphite with no barrier": {"rev-vdW-DF2": "150 to 175 °C", "r²SCAN+rVV10": "125 to 225 °C", "optB88-vdW": "100 and 150 to 175 °C"}, "caveat": "Within rev-vdW-DF2's window, a long dose of the precursor by itself favours solid C. It might go on decomposing on that solid, which the model can't show, so a real window may end far lower.", "solids_within_a_cycle": "At 225 °C rev-vdW-DF2 favours solid C after Ir(Me-amd)(CO)2, by 0.84 eV an atom; and IrO2 after O2, by 0.47 eV an atom. The model keeps such atoms on top, for another dose to remove, so a real film may be less pure, or that solid.", "self-limited growth, without the window's other conditions": {"rev-vdW-DF2": "125 to 200 and 275 to 300 °C", "r²SCAN+rVV10": "125 to 325 °C", "optB88-vdW": "100 to 200 °C", "RPBE": "none"}}}